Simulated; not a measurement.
{"formula": "Ni4Au2Si7", "space_group": "C2/m", "property": "Seebeck coefficient against doping and temperature", "of": {"carriers": "holes"}, "method": {"name": "Boltzmann equation at a constant relaxation time, on r²SCAN's bands with spin–orbit coupling", "program": "The DFT code and BoltzTraP2 26.3.1", "known_error": "In our tests on six undoped semimetals at 300 K, it had the wrong sign in four, and missed the measured coefficients by 9 to 177 μV/K. In later tests with the DFT code on ScAs and WSi₂, whose bands overlap by over 1 eV, it had the right signs, and missed their small coefficients by up to 7 μV/K. Our only test on a doped crystal whose bands overlap by over 0.1 eV in r²SCAN was Cu₃SbSe₄, which is really a semiconductor, and there it missed measured coefficients by up to 340 μV/K."}, "notes": ["Each mass is that of one parabolic band with as many holes and the same conductivity or Seebeck coefficient. Those are of the holes alone, and count the undoped crystal's own among them. The Seebeck mass is null where no such band was found.", "The values without an axis are for grains of all orientations side by side. In so low a symmetry the axes are the conductivity's principal ones, which are found anew at each doping and temperature.", "While one sign of carrier conducts, the coefficient depends on how the relaxation time changes with energy, and not on its length. The second set of values has scattering in proportion to the density of states, which in doped crystals missed measurements by more, nearly always falling short, and sometimes had the wrong sign. Among undoped semimetals it had the measured sign in CoSi, NbP, NbAs, TaAs and ScAs, but on r²SCAN's bands not in Fe₂VAl.", "Doping only moves the Fermi level in the static crystal's bands, which is crude at 10²¹ per cm³. Phonon drag and polarons are left out, and whether the crystal can be so doped or so heated isn't calculated."], "caution": "Some of these results are doubtful; see the notes after them.", "values": {"seebeck_coefficient_microvolt_per_K": null}, "structure": {"cell": {"a": 12.775, "b": 3.757, "c": 7.938, "beta": 109.98}, "sites": [["Ni", "4i", 0.1552, 0, 0.588], ["Ni", "4i", 0.4943, 0, 0.8318], ["Au", "4i", 0.3066, 0, 0.9067], ["Si", "2a", 0, 0, 0], ["Si", "4i", 0.0051, 0, 0.3353], ["Si", "4i", 0.3345, 0, 0.5755], ["Si", "4i", 0.3468, 0, 0.2421]], "relaxed_in": "r²SCAN", "starting_structure": "a calculated one from the Materials Project"}, "ground_state": {"method": "r²SCAN", "program": "dft", "energy_above_hull_meV_per_atom": 0, "magnetic_order": "none"}, "notes_on_the_results": {"notes": ["The interpolation misses further points by about 18 meV and puts a band edge 96 meV beyond every calculated level, which is more than our check allows. So the figures are only a guide, and aren't counted as this crystal's values.", "The undoped crystal's own electrons and holes change the coefficient by 10 μV/K or more up to 10²¹ per cm³ at 300 K, up to 10²¹ at 600 K and up to 10²¹ at 900 K, and the second set's often at heavier doping and lower temperature too. Those values hang on the overlap, and on giving electrons and holes the same relaxation time.", "The bands have an overlap of 2.61 eV, against an overlap of 2.56 eV without spin–orbit coupling. A narrow gap or an overlap can change much with the method, and these results with it.", "Within 0.3 eV of their top, the valence bands have maxima at a point near k = (0.01, 0.1, −0.5) (2 valleys) and at a point near k = (0.06, 0.06, −0.44) (4 valleys, 0.01 eV lower). Here k is in the reciprocal axes of the conventional cell. Valleys with a barrier of under 15 meV between them count as one.", "BoltzTraP2 interpolated the bands from 618 k-points that symmetry leaves distinct, and misses further points in and around the overlap by about 18 meV.", "If the real crystal has a gap, even HSE06 may leave it too narrow or closed, since the structure was relaxed without one, which can move the bonds that set it.", "The undoped values hang on the overlap, and the coefficient above all on the assumption that electrons and holes have the same relaxation time. At 300 and 600 K the two sets disagree even in its sign, so the bands alone don't settle it.", "The highest power factor is sought among the dopings of 10¹⁷ to 10²¹ per cm³ that give the coefficient the carriers' own sign, and leave the Fermi level within 0.5 eV of the overlap. At 300, 600 and 900 K it is still rising at one of those limits. At 300, 600 and 900 K its coefficient is under 100 μV/K in size, so the carriers' own conduction of heat would leave a poor thermoelectric."]}, "run_times": {"this_property": ["r²SCAN+SOC single point with band energies, 5 runs (13 atoms, 288 k-points): from 31 s (bands at 32 k-points) to 72 s (bands at 261 k-points) on 16 vCPUs (AMD EPYC), summing to 4.3 min.", "BoltzTraP2, band interpolation and Boltzmann transport (13 atoms, 16 bands, 618 irreducible k-points): 41 s on 4 vCPUs (AMD EPYC).", "BoltzTraP2, band interpolation and search for valleys (13 atoms, 16 bands, 618 irreducible k-points): 26 s on 4 vCPUs (AMD EPYC).", "Together these used 73 vCPU-minutes."]}}